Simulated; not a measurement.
{"formula": "CdTe", "space_group": "P6_3mc", "property": "refractive index and optical absorption", "method": {"name": "r²SCAN with spin–orbit coupling, by independent particles, with the shift that would give HSE06's gap without the coupling, and without excitons, local fields or phonons", "program": "dft", "known_error": "In our tests it missed 15 measured gaps of compounds of Tl, Pb or Bi by 0.4 eV on average, mostly too low, and eight refractive indices were 4% too high."}, "notes": ["Each transition is smeared by 0.1 eV, which limits how well an onset is placed.", "The onsets share the error of HSE06's gap. In our tests on 150 semiconductors to which it gave 1 to 4 eV, HSE06 missed the measured gap by 0.3 eV on average, and was up to about 1 eV too narrow in ionic ones.", "The remaining notes are on the crystal's structure and ground state.", "The gap in r²SCAN+rVV10 is typically 20 to 30% too narrow, by our tests.", "With spin–orbit coupling a gap in r²SCAN+rVV10 is usually too narrow, so it needn't be nearer the real one than the gap without."], "caution": "Some of these results are doubtful; see the notes after them.", "structure": {"cell": {"a": 4.605, "c": 7.55}, "sites": [["Cd", "2b", "1/3", "2/3", 0], ["Te", "2b", "1/3", "2/3", 0.3742]], "relaxed_in": "r²SCAN+rVV10", "starting_structure": "a calculated one from the Materials Project"}, "values": {"refractive_index_at_long_wavelengths": 2.66, "electronic_permittivity": 7.08, "refractive_index_at_589_nm": 2.98, "refractive_index_at_589_nm_by_polarisation": {"across c": 2.97, "along c": 3.0}, "birefringence_at_long_wavelengths": 0.015, "birefringence_at_589_nm": 0.031, "abbe_number": null, "onset_of_direct_absorption_at_1_per_μm_eV": 1.47, "onset_above_band_gap_eV": 0.12, "onset_of_direct_absorption_at_10_per_μm_eV": 2.9, "direct_absorption_at_589_nm_per_μm": 3.8, "efficiency_of_an_ideal_solar_cell_0.5_μm_thick_by_direct_absorption_percent": 29.6}, "measured": ["Measured on CdTe (zincblende, F-43m): electronic permittivity 7.2 (300 K).", "Measured on CdTe (zincblende, F-43m): electronic permittivity 7.18.", "Measured on CdTe (F-43m): electronic permittivity 7.3.", "Measured on CdTe (F-43m): refractive index 2.7 (at 3000 nm).", "Measured on CdTe (F-43m): refractive index 2.6 (at 10000 nm).", "Measured on CdTe (F-43m): refractive index 2.74 (at 1550 nm).", "Measured on CdTe (F-43m): refractive index 2.69 (at 10000 nm, 298 K).", "Measured on CdTe (F-43m): refractive index 2.8 (single crystal).", "Measured on CdTe (zincblende, F-43m): refractive index 2.7 (298 K).", "Measured on CdTe (F-43m): refractive index 2.8 (at 1060 nm, 298 K).", "Measured on CdTe (F-43m): refractive index 2.69 (at 5000 nm)."], "ground_state": {"method": "r²SCAN+rVV10", "program": "dft", "energy_above_hull_meV_per_atom": 0, "magnetic_order": "none"}, "notes_on_the_results": {"notes": ["Every transition is moved up by 0.34 eV, which without the coupling would make the least direct gap 1.61 eV, as in HSE06. The coupling narrows r²SCAN's least direct gap by 0.26 eV, to 1.01 eV, which the shift makes 1.35 eV. It narrows r²SCAN's band gap by 0.26 eV, and the same change turns the 1.61 eV in HSE06 into 1.35 eV.", "The absorption at 589 nm is rough: near that height above the edge, a sum on this k-mesh without the coupling is up to 30% off the converged absorption. The absorption that is given below without the coupling is the converged one.", "The polarisations' onsets lie close together: their spread, from where one reaches 1 per μm to where all do, is 0.02 eV.", "Up to 8 eV, the mean ε₂, smoothed, has peaks of 12 at 4.4 eV and 10 at 5.8 eV.", "Light of 589 nm lies above the direct gap, so the index there is the real part of a complex one, which we haven't tested and which can change fast with the wavelength. The mean index rises by 0.1691 from 656 to 486 nm, for an Abbe number of 11.7, which doesn't count, since the crystal absorbs at or near those wavelengths.", "Sunlight (AM1.5G) offers 34.7 mA/cm² above the band gap of 1.35 eV, of which a film 500 nm thick on a mirror, with no reflection at its front, absorbs 30.6. With only the radiative loss of a perfect absorber with that gap, a film's efficiency would be 29.6%.", "Without the coupling, by the same functional and shift, absorption would reach 1 per μm at 1.68 eV, which is 0.07 eV above its band gap of 1.61 eV; at 589 nm the absorption would be 4.4 per μm and the index 2.97; a film's efficiency would be 27.8%."]}, "run_times": {"this_property": ["r²SCAN single point, 2 runs (4 atoms): 5 s (75 k-points) and 7 s (320 k-points) on 4 vCPUs (Intel Xeon).", "r²SCAN single point with band energies, 2 runs (4 atoms, 75 k-points): 4 s (bands at 3 k-points) and 15 s (bands at 60 k-points) on 4 vCPUs.", "HSE06 single point (4 atoms, 144 k-points): 9 s on 16 vCPUs (AMD EPYC).", "r²SCAN+SOC single point with band energies (4 atoms, 75 k-points, with a search for the band edges): 11 s on 16 vCPUs (AMD EPYC).", "r²SCAN+SOC single point with independent-particle optics (4 atoms, 144 k-points, 9,216-point k-mesh for the optics, 50 empty bands): 6.9 min on 16 vCPUs (AMD EPYC).", "r²SCAN single point with independent-particle optics (4 atoms, 144 k-points, 9,216-point k-mesh for the optics, 25 empty bands): 36 s on 16 vCPUs (AMD EPYC).", "r²SCAN single point with independent-particle optics (4 atoms, 144 k-points, 25 empty bands): 7.8 min on 4 vCPUs (Intel Xeon).", "Together these used 2.6 vCPU-hours."]}}